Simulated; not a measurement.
{"property": "hyperfine couplings of a paramagnetic defect, as ESR and ENDOR would see them", "host": "rutile GeO₂", "formula": "GeO2", "defect": "Si on a site of Ge next to a vacancy of Ge", "symbol": "Si_Ge–v_Ge", "charge": -3, "spin_S": "1/2", "method": "Every coupling is calculated by DFT, and not measured, in the plane-wave PAW program VASP 6.6.1 (a patched build), with the tensors as in Szász, Hornos, Marsman and Gali (Phys. Rev. B 88, 075202). Each is under its method's name: the screened hybrid HSE06; DD-PBE0, an unscreened hybrid with a share of 1/ε∞ = 0.249 of exact exchange (with ε∞ from r²SCAN in our DFT code); the meta-GGA r²SCAN; or the GGA PBEsol. With less exact exchange a trapped carrier tends to spread further. The cell has 144 sites, on r²SCAN's lattice from our DFT code, with the Γ point alone, a cutoff of 400 eV and the PAW files Ge_d_GW, O and Si_GW. The starting structure and the spin came from an earlier search over sites, shapes and spins, in r²SCAN and HSE06 in our DFT code. HSE06 relaxed it at that spin, aiming at forces under 0.05 eV/Å. Each method was then made self-consistent at that one structure and spin, from HSE06's orbitals. The contact term includes VASP's perturbative term for the core's polarisation at O, which VASP finds with a GGA's potential in every method. It leaves out the frozen core's polarisation at Ge and Si. The calculation is scalar-relativistic, with no spin–orbit coupling, and so has no g shift and no orbital term. It has no vibrations either. Nuclear spins, moments and abundances are from EasySpin's table, after Stone (IAEA INDC(NDS)-0658 and 0650).", "lab_check": "For nuclei other than transition-metal guests' own, the method passed its check against 73 measured couplings of 45 centres: HSE06's median error in a coupling's size was 7%, with 65 within 30%. DD-PBE0's was 7%, r²SCAN's 10% and PBEsol's 19%. HSE06's median error in 16 measured quadrupole couplings' sizes was 8%, and 58 of 71 centres had the point group of their source's model. Signs weren't checked, and many of the measured values were read from abstracts or from others' tables. Another 8 measured centres have no finished calculation.", "known_error": "In tests in HSE06 on a few centres, the largest coupling of the atom with the most spin changed by up to 7% in a cell twice as large (5 centres, in SiC, AlN, Si₃N₄ and HfO₂), by up to 3% with a higher cutoff and finer grids (9 centres), and by under 1% when relaxed further (10). In the first two of those tests, weaker couplings changed by up to 11% and 6%. All of those were at the Γ point. For five more centres in smaller cells of InGaZnO₄, In₂O₃ and ZnO, three of them at a mean-value point, the higher cutoff and finer grids changed none by over 4%. In narrower gaps the spin reaches further, and the errors are larger: for Se⁺ in Si, in PBEsol, 512 sites on a mesh changed the nearest Si's coupling by about 20%, and a weaker one by over a factor of two. Each PAW file was tested on a few small radicals or free ions, against all-electron X2C in PySCF in the same functional, with the coupling's operator by our own code. Each isotope below has VASP's error in a for the worst test with s-like spin, and for the worst with pure p or d spin, whose a comes from polarisation alone, where there was such a test. Those errors are percentages of the all-electron HSE06 value, and a positive one lies on the side away from zero. With p or d spin, much of r²SCAN's and PBEsol's difference from HSE06 in a is this error in the core's treatment, so b and the atoms' spins compare the functionals more fairly. The field gradients weren't tested in that way. Quadrupole couplings of B, Zn, Ga, Ge and In may be somewhat off. Searching 61 defects again, with three times the random moves, found a lower state at 7 of their 183 stable charges (4%).", "definitions": "Couplings are for H = S·A·I, with the state's whole spin S, and include the sign of the isotope's magnetic moment. The isotropic part a is the contact term. The axial part b is half of the dipolar principal value of largest size, so an axial tensor has a + 2b along its axis and a − b across it. At g = 2, 28.0 MHz splits a line by 1 mT. Vzz is the electric field gradient's principal value of largest size, and η is |Vxx − Vyy|/|Vzz|. In the methods other than HSE06, b and Vzz are from the principal values whose axes lie nearest to HSE06's. An atom's spin is the net spin, in electrons, of all the space that is nearer to it than to any other atom, so a vacancy's is shared among its neighbours. The parts by angular momentum are those within its PAW sphere, which misses much of a diffuse orbital and can take in some of a neighbour's. Places are in Å from the defect's middle. They and the axes are in the Cartesian frame of the primitive cell below. A small v is a vacancy.", "structure_in_HSE06": {"in_words": "One Si lies on a 6-fold site of Ge, with 6 O at 1.76 to 1.81 Å. A 6-fold site of Ge is empty, 3.52 Å from the Si.", "atoms_as_element_x_y_z_spin": ["Si -1.14 -1.13 -0.71 -0.01", "O -1.90 -0.25 0.61 0.01", "O -2.39 -2.40 -0.72 0.00", "O -0.28 -1.95 0.63 0.00", "O -0.24 -1.90 -2.07 0.11", "O 0.23 0.03 -0.88 0.85", "O -1.96 -0.28 -2.09 0.00", "O 2.02 2.02 -0.80 0.01", "O 0.23 0.21 2.21 0.00", "O -0.28 2.53 0.69 0.01", "O 2.05 2.05 2.24 0.00", "O 2.56 -0.29 0.71 0.00"]}, "spin_on_all_atoms_by_element": {"HSE06": {"Ge": -0.01, "O": 1.02, "Si": -0.01}, "DD-PBE0": {"Ge": -0.01, "O": 1.02, "Si": -0.01}, "r²SCAN": {"Ge": -0.01, "O": 1.02, "Si": -0.01}, "PBEsol": {"Ge": -0.01, "O": 1.02, "Si": -0.01}}, "isotopes": {"²⁹Si": {"I": "1/2", "γ/2π_MHz/T": -8.465, "natural_abundance_percent": 4.6832, "tests_on_radicals": {"with s-like spin": {"all_electron_a_in_HSE06_MHz": -416, "VASP's_error_percent": {"HSE06": 1, "r²SCAN": -5, "PBEsol": 2}}, "with pure p spin": {"all_electron_a_in_HSE06_MHz": -145, "VASP's_error_percent": {"HSE06": 3, "r²SCAN": -15, "PBEsol": 8}}, "VASP's_error_in_b_in_HSE06_percent": -1}}, "¹⁷O": {"I": "5/2", "γ/2π_MHz/T": -5.774, "Q_barn": -0.0256, "natural_abundance_percent": 0.038, "tests_on_radicals": {"with s-like spin": {"all_electron_a_in_HSE06_MHz": -275, "VASP's_error_percent": {"HSE06": 3, "r²SCAN": 15, "PBEsol": 6}}, "with pure p spin": {"all_electron_a_in_HSE06_MHz": -58.8, "VASP's_error_percent": {"HSE06": 5, "r²SCAN": 69, "PBEsol": 19}}, "VASP's_error_in_b_in_HSE06_percent": 2}}, "⁷³Ge": {"I": "9/2", "γ/2π_MHz/T": -1.49, "Q_barn": -0.19, "natural_abundance_percent": 7.73, "tests_on_radicals": {"with s-like spin": {"all_electron_a_in_HSE06_MHz": -209, "VASP's_error_percent": {"HSE06": -3, "r²SCAN": -4, "PBEsol": 0}}, "with pure p spin": {"all_electron_a_in_HSE06_MHz": -60.2, "VASP's_error_percent": {"HSE06": -12, "r²SCAN": -18, "PBEsol": 1}}, "VASP's_error_in_b_in_HSE06_percent": -1}}}, "about_the_shells": "No symmetry was imposed on the runs. The approximate point group has those of the crystal's operations that keep the nearby atoms within 0.07 Å (0.2 Å in a flexible network, if its bonds match), and the main spins and their couplings within 15%, in HSE06 or on a mesh if one was run. Spins and tensors are averaged over it, since the supercell and its k-point often have less symmetry than the defect. Where they split like nuclei by more than that, the group found is too low. A shell is the nuclei of one element that lie about as far from the defect's middle and whose principal values match within about 5% of the largest, by symmetry or by chance. Its values are their mean, and its place, neighbours and axis are those of one of them. Only the defect's own atoms, those with the most spin and the most strongly coupled are given, and none that lies nearly as close to the defect's image in the next cell. The values are for one frozen structure, whose spin can be gathered on fewer atoms than ESR finds. A real centre that hops or tunnels between like distortions shows their average, and one on another of the host's sites may differ.", "approximate_point_group": "C1", "shells": [{"nucleus": "²⁹Si", "count": 1, "role": "the defect's own", "place_Å": "-1.14 -1.13 -0.71", "from_the_nearest_atom_with_the_most_spin_Å": 1.8, "neighbours": "6 O at 1.76 to 1.81 Å", "spin_on_each_atom": {"HSE06": -0.01, "DD-PBE0": -0.01, "r²SCAN": -0.011, "PBEsol": -0.007}, "spin_in_its_sphere_in_HSE06": {"s": -0.003, "p": -0.006, "d": -0.003}, "isotropic_a_MHz": {"HSE06": 24.5, "DD-PBE0": 24.6, "r²SCAN": 23.6, "PBEsol": 20.3}, "axial_b_MHz": {"HSE06": -0.79, "DD-PBE0": -0.8, "r²SCAN": -0.59, "PBEsol": -0.54}, "principal_values_in_HSE06_MHz": [25.7, 24.9, 22.9], "axis_of_b_in_HSE06": "0.74 0.67 0.03"}, {"nucleus": "¹⁷O", "count": 1, "role": "the one with the most spin in HSE06", "place_Å": "0.23 0.03 -0.88", "neighbours": "1 Si at 1.80 Å and 1 Ge at 1.93 Å", "spin_on_each_atom": {"HSE06": 0.847, "DD-PBE0": 0.848, "r²SCAN": 0.777, "PBEsol": 0.604}, "spin_in_its_sphere_in_HSE06": {"s": 0.014, "p": 0.69}, "isotropic_a_MHz": {"HSE06": -58.3, "DD-PBE0": -57.9, "r²SCAN": -104, "PBEsol": -26.8}, "core's_part_of_a_in_HSE06_MHz": 110, "axial_b_MHz": {"HSE06": -130, "DD-PBE0": -130, "r²SCAN": -121, "PBEsol": -91.8}, "principal_values_in_HSE06_MHz": [-319, 73.7, 69.9], "axis_of_b_in_HSE06": "-0.24 0.70 0.67", "quadrupole_coupling_eQVzz/h_MHz": {"HSE06": -13.0, "DD-PBE0": -13.0, "r²SCAN": -11.5, "PBEsol": -7.34}, "η_in_HSE06": 0.98}, {"nucleus": "¹⁷O", "count": 1, "place_Å": "-0.24 -1.90 -2.07", "from_the_nearest_atom_with_the_most_spin_Å": 2.32, "neighbours": "1 Si at 1.80 Å and 2 Ge at 1.90 to 1.96 Å", "spin_on_each_atom": {"HSE06": 0.114, "DD-PBE0": 0.114, "r²SCAN": 0.135, "PBEsol": 0.143}, "spin_in_its_sphere_in_HSE06": {"s": 0.004, "p": 0.102}, "isotropic_a_MHz": {"HSE06": -29.0, "DD-PBE0": -29.0, "r²SCAN": -33.2, "PBEsol": -19.5}, "core's_part_of_a_in_HSE06_MHz": 17.3, "axial_b_MHz": {"HSE06": -20.9, "DD-PBE0": -20.8, "r²SCAN": -24.0, "PBEsol": -23.9}, "principal_values_in_HSE06_MHz": [-70.7, -8.39, -7.81], "axis_of_b_in_HSE06": "0.43 0.81 0.40", "quadrupole_coupling_eQVzz/h_MHz": {"HSE06": 5.98, "DD-PBE0": 5.97, "r²SCAN": 5.45, "PBEsol": 5.16}, "η_in_HSE06": 0.05}, {"nucleus": "⁷³Ge", "count": 1, "place_Å": "1.20 1.19 -2.08", "from_the_nearest_atom_with_the_most_spin_Å": 1.93, "neighbours": "6 O at 1.74 to 1.95 Å", "spin_on_each_atom": {"HSE06": -0.006, "DD-PBE0": -0.006, "r²SCAN": -0.007, "PBEsol": -0.005}, "spin_in_its_sphere_in_HSE06": {"s": -0.003, "p": -0.007, "d": -0.001}, "isotropic_a_MHz": {"HSE06": 9.23, "DD-PBE0": 9.14, "r²SCAN": 9.75, "PBEsol": 10.1}, "axial_b_MHz": {"HSE06": 0.27, "DD-PBE0": 0.26, "r²SCAN": 0.3, "PBEsol": 0.21}, "principal_values_in_HSE06_MHz": [9.76, 8.98, 8.95], "axis_of_b_in_HSE06": "0.68 0.56 -0.47", "quadrupole_coupling_eQVzz/h_MHz": {"HSE06": 42.0, "DD-PBE0": 42.1, "r²SCAN": 38.7, "PBEsol": 35.4}, "η_in_HSE06": 0.1}, {"nucleus": "⁷³Ge", "count": 1, "place_Å": "-1.06 -1.04 -3.55", "from_the_nearest_atom_with_the_most_spin_Å": 3.16, "neighbours": "6 O at 1.88 to 1.93 Å", "spin_on_each_atom": {"HSE06": -0.001, "DD-PBE0": -0.001, "r²SCAN": -0.001, "PBEsol": -0.001}, "spin_in_its_sphere_in_HSE06": {"s": -0.001, "p": -0.001}, "isotropic_a_MHz": {"HSE06": 2.06, "DD-PBE0": 2.05, "r²SCAN": 2.53, "PBEsol": 2.19}, "axial_b_MHz": {"HSE06": -0.1, "DD-PBE0": -0.1, "r²SCAN": -0.1, "PBEsol": -0.07}, "principal_values_in_HSE06_MHz": [2.21, 2.1, 1.87], "axis_of_b_in_HSE06": "0.27 0.60 0.75", "quadrupole_coupling_eQVzz/h_MHz": {"HSE06": 17.3, "DD-PBE0": 17.3, "r²SCAN": 16.0, "PBEsol": 15.5}, "η_in_HSE06": 0.3}, {"nucleus": "⁷³Ge", "count": 1, "place_Å": "1.15 -3.29 -2.14", "from_the_nearest_atom_with_the_most_spin_Å": 3.66, "neighbours": "6 O at 1.85 to 1.96 Å", "spin_on_each_atom": {"HSE06": -0.001, "DD-PBE0": -0.001, "r²SCAN": -0.001, "PBEsol": -0.001}, "spin_in_its_sphere_in_HSE06": {"p": -0.001}, "isotropic_a_MHz": {"HSE06": 1.32, "DD-PBE0": 1.31, "r²SCAN": 1.7, "PBEsol": 1.83}, "axial_b_MHz": {"HSE06": -0.04, "DD-PBE0": -0.04, "r²SCAN": -0.03, "PBEsol": -0.03}, "principal_values_in_HSE06_MHz": [1.37, 1.35, 1.25], "quadrupole_coupling_eQVzz/h_MHz": {"HSE06": -25.4, "DD-PBE0": -25.5, "r²SCAN": -23.9, "PBEsol": -22.4}, "η_in_HSE06": 0.86}, {"nucleus": "⁷³Ge", "count": 1, "place_Å": "1.14 1.13 -5.01", "from_the_nearest_atom_with_the_most_spin_Å": 4.37, "neighbours": "6 O at 1.86 to 1.91 Å", "spin_on_each_atom": {"HSE06": 0.0, "DD-PBE0": 0.0, "r²SCAN": 0.0, "PBEsol": 0.0}, "isotropic_a_MHz": {"HSE06": 0.72, "DD-PBE0": 0.72, "r²SCAN": 0.99, "PBEsol": 1.04}, "axial_b_MHz": {"HSE06": -0.03, "DD-PBE0": -0.03, "r²SCAN": -0.03, "PBEsol": -0.02}, "principal_values_in_HSE06_MHz": [0.76, 0.75, 0.66], "quadrupole_coupling_eQVzz/h_MHz": {"HSE06": 17.3, "DD-PBE0": 17.3, "r²SCAN": 16.0, "PBEsol": 15.6}, "η_in_HSE06": 0.8}, {"nucleus": "⁷³Ge", "count": 1, "place_Å": "-1.05 3.33 -0.68", "from_the_nearest_atom_with_the_most_spin_Å": 3.55, "neighbours": "6 O at 1.77 to 1.95 Å", "spin_on_each_atom": {"HSE06": 0.0, "DD-PBE0": 0.0, "r²SCAN": 0.0, "PBEsol": 0.0}, "isotropic_a_MHz": {"HSE06": 0.61, "DD-PBE0": 0.61, "r²SCAN": 1.03, "PBEsol": 1.3}, "axial_b_MHz": {"HSE06": -0.06, "DD-PBE0": -0.06, "r²SCAN": -0.05, "PBEsol": -0.04}, "principal_values_in_HSE06_MHz": [0.68, 0.66, 0.49], "axis_of_b_in_HSE06": "-0.33 0.94 0.07", "quadrupole_coupling_eQVzz/h_MHz": {"HSE06": 48.8, "DD-PBE0": 48.9, "r²SCAN": 45.6, "PBEsol": 43.7}, "η_in_HSE06": 0.46}], "agreement_between_methods": {"about": "Each is against HSE06. The overlap is 1 − Σ|s − s′|/Σ(|s| + |s′|) over all atoms, and is 1 where their spins are the same. The counts and the mean are over the shells above that have a principal value of 5 MHz or more in HSE06, and the mean is of the changes' sizes, in the principal value whose axis lies nearest to that of HSE06's largest. DD-PBE0 has nearly HSE06's share of exact exchange in this host, so their agreement is little test.", "DD-PBE0": {"overlap_of_the_atoms'_spins": 1.0, "shells_with_the_same_sign_of_a": "4 of 4", "same_strongest_shell": true, "mean_change_in_the_largest_principal_value_percent": 0}, "r²SCAN": {"overlap_of_the_atoms'_spins": 0.93, "shells_with_the_same_sign_of_a": "4 of 4", "same_strongest_shell": true, "mean_change_in_the_largest_principal_value_percent": 8}, "PBEsol": {"overlap_of_the_atoms'_spins": 0.76, "shells_with_the_same_sign_of_a": "4 of 4", "same_strongest_shell": true, "mean_change_in_the_largest_principal_value_percent": 16}}, "host_crystal": {"space_group": "P4_2/mnm", "primitive_cell_Å": ["0.0000 0.0000 2.8701", "4.4116 0.0000 0.0000", "0.0000 4.4116 0.0000"], "supercell_matrix": [[3, 0, 2], [-3, 2, 0], [-3, 0, 2]], "nearest_image_Å": 12.3}, "run_times": ["a rough start in PBEsol or PBEsol+U, an HSE06 relaxation, and the couplings in HSE06 and then in the three other methods, in VASP (143 atoms): 8,167 s on 16 vCPUs (AMD EPYC)."]}